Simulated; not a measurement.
{"formula": "Co7Al", "space_group": "Fm-3m", "property": "relaxed structure and formation energy", "method": {"name": "r²SCAN", "program": "dft", "known_error": "On magnetic metals in our tests, it missed measured formation enthalpies by 0.08 eV per atom and volumes by 2% on average. Its competing phases and elements may have used any of our builds. Put on one zero, their energies agreed within 0.13 meV per atom in nine of ten, but about one magnetic run in fifty ended in another state."}, "notes": ["A learned potential took the relaxation's first steps, and DFT finished it. No distortion of lower symmetry was looked for, except any that an order of spins or orbitals brings, so the crystal may be unstable against one.", "The hull is built from a list of measured and predicted phases of these elements, in the same method. Most of those were relaxed by a learned potential and then loosely by DFT, which in a few left the potential's cell as it was.", "In our tests the cohesive energies of 22 transition metals missed by 0.4 eV per atom on average, and a compound carries its elements' errors in proportion.", "The states at the Fermi level are averaged over about 0.1 eV.", "A label such as Co1 counts that element's sites, in the structure's order.", "The formation energy is relative to ferromagnetic fcc Co (lower in r²SCAN than its usual form) and fcc Al.", "Our list of phases has no other structure of this formula, so none was compared.", "r²SCAN puts the magnetic metals Cr, Fe and Co too low in energy beside many of their compounds, so one that has been made can seem unstable, most of all where that element is among its competing phases. In our tests, the formation energies of CoSb, Co₂P, Zr₂Co, HfCo₂, FeGe, FeSi and Cr₃Si lay about 0.1 to 0.2 eV per atom above measured ones, but those of Pt's alloys with Cr or Fe (CrPt₃, FePt, FePt₃ and Fe₃Pt) lay about as far below.", "r²SCAN can give a metal moments that are too large, or that the real one lacks, and can choose the wrong order."], "structure": {"cell": {"a": 7.085}, "sites": [["Co", "4a", 0, 0, 0], ["Co", "24d", 0, 0.25, 0.25], ["Al", "4b", 0.5, 0.5, 0.5]], "relaxed_in": "r²SCAN", "before_relaxation": {"source": "a calculated one from the Alexandria database", "space_group": "Fm-3m", "cell": {"a": 7.086}, "sites": [["Co", "4a", 0, 0, 0], ["Co", "24d", 0, 0.25, 0.25], ["Al", "4b", 0.5, 0.5, 0.5]]}}, "values": {"formation_energy_eV_per_atom": -0.065, "energy_above_hull_meV_per_atom": 69, "cohesive_energy_eV_per_atom": 4.65, "band_gap_eV": 0.0, "states_at_fermi_level_per_eV_per_atom": 0.72, "unenhanced_sommerfeld_coefficient_mJ_per_K2_per_mol_of_atoms": 1.7, "density_g_per_cm3": 8.21, "volume_Å3_per_atom": 11.12, "magnetic_order": "ferromagnetic", "kind_of_order_is_decided_in_this_method": true, "net_moment_μB_per_formula_unit": 11.67, "dimensions_of_bonding": 3, "is_polar": false, "nearest_neighbours_Å": {"Co–Al": 2.51, "Co–Co": 2.51}, "neighbours": {"Co1": "12 Co at 2.51 Å [cuboctahedron]", "Co2": "10 Co at 2.51 Å and 2 Al at 2.51 Å [cuboctahedron]", "Al": "12 Co at 2.51 Å [cuboctahedron]"}, "lowest_mixture_of_other_formulas": [{"formula": "Co", "share_of_atoms": 0.75}, {"formula": "CoAl", "space_group": "Pm-3m", "share_of_atoms": 0.25, "formation_energy_eV_per_atom": -0.537, "structure_is_from": "the Materials Project"}], "energy_above_that_mixture_meV_per_atom": 69}, "run_times": {"relaxation_and_ground_state": ["The learned potential PET-OMat, first guess at the structure, which DFT may not use (8 atoms): 6 s on 4 vCPUs (AMD EPYC).", "r²SCAN single point, 13 runs: from 4 s (8 atoms, 432 k-points, spin-polarised, light settings) to 42 s (16 atoms, 500 k-points, spin-polarised) on 4 vCPUs, summing to 3.0 min.", "r²SCAN single point, 3 runs (16 atoms, spin-polarised, light settings): from 11 s (256 k-points) to 14 s (216 k-points) on 16 vCPUs (AMD EPYC), summing to 36 s.", "r²SCAN relaxation (8 atoms, 432 k-points, spin-polarised, 6 steps): 8 s on 16 vCPUs (AMD EPYC).", "r²SCAN relaxation (16 atoms, 256 k-points, spin-polarised, 7 steps): 5 s on one H100 GPU.", "r²SCAN relaxation, 2 runs (8 atoms, 432 k-points, spin-polarised): 23 s (5 steps) and 60 s (8 steps) on 4 vCPUs (Intel Xeon).", "r²SCAN single point with band energies (8 atoms, 1,024 k-points, bands at 96 k-points, spin-polarised): 14 s on 4 vCPUs (Intel Xeon 6975P-C).", "Together these used 30 vCPU-minutes and 5 s of an H100."]}}